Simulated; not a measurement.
{"formula": "Sc2TiCu", "space_group": "P4/mmm", "property": "magnetic moments under pressure", "method": {"name": "r²SCAN, from cells of slightly less and more volume with the shape and atoms relaxed, at 0 K", "program": "dft", "known_error": "In our tests of r²SCAN on three strongly magnetic metals, the net moment's fall with pressure was within 12% of the measured one in two of them, but three times too small in YFe₂, and in 29 crystals whose d ln m/d ln V was 1 or more, another meta-GGA found no magnetic order in half, and typically differed by a factor of two in the rest."}, "notes": ["The remaining notes are on the crystal's structure and ground state.", "r²SCAN can give a metal moments that are too large, or that the real one lacks, and can choose the wrong order."], "values": {"log_moment_slope_with_log_volume": 1.59, "hydrostatic_bulk_modulus_GPa": 76.7}, "structure": {"cell": {"a": 3.162, "c": 7.662}, "sites": [["Sc", "2g", 0, 0, 0.2789], ["Ti", "1c", 0.5, 0.5, 0], ["Cu", "1d", 0.5, 0.5, 0.5]], "relaxed_in": "r²SCAN", "starting_structure": "a calculated one from the Alexandria database"}, "ground_state": {"method": "r²SCAN", "program": "dft", "energy_above_hull_meV_per_atom": 98, "magnetic_order": "antiferromagnetic"}, "notes_on_the_results": {"notes": ["With 2% less and more volume (steps of 0.02 in ln V), and the shape and atoms relaxed, in the same magnetic order, the pressure changes by +1.59 and −1.48 GPa, which is a bulk modulus of 76.7 GPa. Each 1% of volume changes a by 0.34% and c by 0.32%.", "The integral of the spin density's size, which is 0.51 μB per atom, changes by −3.26% when squeezed and by +3.10% when stretched, so d ln m/d ln V is 1.59."]}, "run_times": {"this_property": ["r²SCAN relaxation in a fixed cell, 7 runs (8 atoms, 576 k-points, spin-polarised): from 6 s (1 step) to 33 s (3 steps) on 16 vCPUs, summing to 2.2 min."]}}